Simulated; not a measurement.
{"formula": "Ti9ZnBi2", "space_group": "P4/mmm", "property": "relaxed structure and formation energy", "method": {"name": "r²SCAN", "program": "dft", "known_error": "On alloys and other crystals with few anions or none in our tests, it missed measured formation enthalpies by 0.05 eV per atom and volumes by 1.5% on average. Its competing phases and elements may have used any of our builds. Put on one zero, their energies agreed within 0.13 meV per atom in nine of ten, but about one magnetic run in fifty ended in another state."}, "notes": ["A learned potential took the relaxation's first steps, and DFT finished it. No distortion of lower symmetry was looked for, except any that an order of spins or orbitals brings, so the crystal may be unstable against one.", "The values with spin–orbit coupling rest on a further run, with no atom moved and the spins started along c. All the others leave it out. In our tests on four compounds of Pb, formation energies lay 0.12 eV per atom below measured enthalpies on average without the coupling, and 0.03 below with it.", "The hull is built from a list of measured and predicted phases of these elements, in the same method. Most of those were relaxed by a learned potential and then loosely by DFT, which in a few left the potential's cell as it was.", "In our tests the cohesive energies of 22 transition metals missed by 0.4 eV per atom on average, and a compound carries its elements' errors in proportion.", "Without spin–orbit coupling, which lowers free atoms of Tl, Pb, Bi and Po, the cohesive energy is too high.", "The states at the Fermi level are averaged over about 0.1 eV.", "A label such as Ti1 counts that element's sites, in the structure's order.", "The formation energy is relative to ω-Ti (lower in r²SCAN than its usual form), hcp Zn and rhombohedral Bi.", "Our list of phases has no other structure of this formula, so none was compared.", "r²SCAN can give a metal moments that are too large, or that the real one lacks, and can choose the wrong order."], "caution": "Some of these results are doubtful; see the notes after them.", "structure": {"cell": {"a": 4.096, "c": 12.886}, "sites": [["Ti", "1a", 0, 0, 0], ["Ti", "2e", 0, 0.5, 0.5], ["Ti", "2g", 0, 0, 0.326], ["Ti", "4i", 0, 0.5, 0.1522], ["Zn", "1c", 0.5, 0.5, 0], ["Bi", "2h", 0.5, 0.5, 0.3274]], "relaxed_in": "r²SCAN", "before_relaxation": {"source": "a calculated one from the Alexandria database", "space_group": "P4/mmm", "cell": {"a": 4.095, "c": 12.84}, "sites": [["Ti", "1a", 0, 0, 0], ["Ti", "2e", 0, 0.5, 0.5], ["Ti", "2g", 0, 0, 0.3238], ["Ti", "4i", 0, 0.5, 0.1522], ["Zn", "1c", 0.5, 0.5, 0], ["Bi", "2h", 0.5, 0.5, 0.3285]]}}, "values": {"formation_energy_eV_per_atom": -0.114, "energy_above_hull_meV_per_atom": 57, "cohesive_energy_eV_per_atom": 4.13, "band_gap_eV": 0.0, "states_at_fermi_level_per_eV_per_atom": 0.83, "unenhanced_sommerfeld_coefficient_mJ_per_K2_per_mol_of_atoms": 1.95, "density_g_per_cm3": 7.02, "volume_Å3_per_atom": 18.01, "magnetic_order": "antiferromagnetic", "kind_of_order_is_decided_in_this_method": true, "net_moment_μB_per_formula_unit": 0.0, "formation_energy_with_spin_orbit_eV_per_atom": -0.093, "band_gap_with_spin_orbit_eV": 0.0, "states_at_fermi_level_with_spin_orbit_per_eV_per_atom": 0.84, "dimensions_of_bonding": 3, "is_polar": false, "nearest_neighbours_Å": {"Ti–Ti": 2.84, "Ti–Zn": 2.84, "Ti–Bi": 2.9}, "neighbours": {"Ti1": "8 Ti at 2.84 Å and 4 Zn at 2.90 Å [cuboctahedron]", "Ti2": "8 Ti (4 at 2.90 and 4 at 3.04 Å) and 4 Bi at 3.02 Å [cuboctahedron]", "Ti3": "4 Bi at 2.90 Å and 8 Ti at 3.04 Å [cuboctahedron]", "Ti4": "8 Ti (2 at 2.84, 4 at 2.90 and 2 at 3.04 Å), 2 Zn at 2.84 Å and 2 Bi at 3.05 Å [cuboctahedron]", "Zn": "12 Ti (8 at 2.84 and 4 at 2.90 Å) [cuboctahedron]", "Bi": "12 Ti (4 at 2.90, 4 at 3.02 and 4 at 3.05 Å) [cuboctahedron]"}, "lowest_mixture_of_other_formulas": [{"formula": "Ti3Bi", "space_group": "C2/m", "share_of_atoms": 0.667, "formation_energy_eV_per_atom": -0.189, "structure_is_from": "our own calculations"}, {"formula": "Ti2Zn", "space_group": "I4/mmm", "share_of_atoms": 0.25, "formation_energy_eV_per_atom": -0.18, "structure_is_from": "the Materials Project"}, {"formula": "Ti", "share_of_atoms": 0.083}], "energy_above_that_mixture_meV_per_atom": 57}, "notes_on_the_results": {"notes": ["In its magnetic order, a distortion strains the crystal by up to 1.0% and shifts atoms by up to 0.05 Å, which is averaged out in the structure that is given."]}, "run_times": {"relaxation_and_ground_state": ["The learned potential PET-MAD, first guess at the structure, which DFT may not use (12 atoms): 11 s on 4 vCPUs (Intel Xeon).", "r²SCAN single point, 9 runs (12 atoms): from 10 s (196 k-points, light settings) to 84 s (196 k-points, spin-polarised, light settings) on 4 vCPUs (AMD EPYC), summing to 5.9 min.", "r²SCAN single point, 14 runs (spin-polarised): from 12 s (12 atoms, 196 k-points, light settings) to 1.9 min (24 atoms, 216 k-points) on 16 vCPUs (AMD EPYC), summing to 8.3 min.", "r²SCAN relaxation (12 atoms, 243 k-points, spin-polarised, 8 steps): 2.7 min on 16 vCPUs (AMD EPYC).", "r²SCAN single point (12 atoms, 196 k-points, spin-polarised, light settings): 92 s on 4 vCPUs (AMD EPYC).", "r²SCAN single point (24 atoms, 128 k-points, spin-polarised, light settings): 4.3 min on 16 vCPUs (AMD EPYC).", "r²SCAN relaxation (24 atoms, 135 k-points, spin-polarised, 7 steps): 2.5 min on 16 vCPUs (AMD EPYC).", "r²SCAN single point with band energies (24 atoms, 216 k-points, bands at 117 k-points, spin-polarised): 2.5 min on 16 vCPUs (AMD EPYC).", "r²SCAN single point with density of states (24 atoms, 48 k-points, 384-point k-mesh for the density of states, spin-polarised): 57 s on 16 vCPUs (AMD EPYC).", "r²SCAN+SOC single point with density of states (24 atoms, 48 k-points, 384-point k-mesh for the density of states): 3.5 min on 16 vCPUs (AMD EPYC).", "Together these used 7.1 vCPU-hours."]}}